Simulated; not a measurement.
{"formula": "MgCdSe2", "space_group": "Cm", "property": "Bader charges", "method": {"name": "r²SCAN+rVV10, with Bader's analysis of the density", "program": "our DFT code", "known_error": "In our tests on over 100 crystals, our DFT code's and VASP's mean charges of an element differed by 0.01 e in the median, and by about 0.3 e at most, in perchlorates, where our DFT code's match a calculation with all the electrons."}, "notes": ["Sites are numbered by element in the order of the structure's list, and are given only where an element's atoms differ by 0.05 e or more.", "A Bader charge is not an oxidation state: in a salt it's usually smaller, and in an alloy it also counts how the atoms share the space.", "Our own script averages the atoms' charges, and gives any maximum of the density on a bond between two like atoms of a non-metal or metalloid to those atoms.", "The remaining notes are on the crystal's structure and ground state.", "The gap in r²SCAN+rVV10 is typically 20 to 30% too narrow, by our tests."], "values": {"mean_charges_e": {"Mg": 1.65, "Cd": 0.82, "Se": -1.24}, "charges_of_unlike_sites_e": {"Se1": -1.23, "Se2": -1.03, "Se3": -1.24, "Se4": -1.44}, "mean_basin_volumes_Å3": {"Mg": 6.9, "Cd": 21.8, "Se": 40.1}}, "structure": {"cell": {"a": 15.682, "b": 4.265, "c": 7.363, "beta": 117.87}, "sites": [["Mg", "2a", 0, 0, 0], ["Mg", "2a", 0.2528, 0, 0.5879], ["Cd", "2a", 0.5027, 0, 0.5003], ["Cd", "2a", 0.7496, 0, 0.081], ["Se", "2a", 0.0674, 0, 0.392], ["Se", "2a", 0.3123, 0, 0.3175], ["Se", "2a", 0.5588, 0, 0.899], ["Se", "2a", 0.814, 0, 0.8071]], "relaxed_in": "r²SCAN+rVV10", "starting_structure": "a calculated one from the Alexandria database"}, "ground_state": {"method": "r²SCAN+rVV10", "program": "our DFT code", "energy_above_hull_meV_per_atom": 12, "magnetic_order": "none"}, "run_times": {"this_property": ["Our DFT code, r²SCAN+rVV10 single point with Bader charges (8 atoms, 200 k-points): 31 s on 4 vCPUs (AMD EPYC)."]}}